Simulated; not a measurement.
{"formula": "FeCo3Ga4", "space_group": "P4/mmm", "property": "magnetic moments under pressure", "method": {"name": "r²SCAN, from cells of slightly less and more volume with the shape and atoms relaxed, at 0 K", "program": "dft", "known_error": "In our tests of r²SCAN on three strongly magnetic metals, the net moment's fall with pressure was within 12% of the measured one in two of them, but three times too small in YFe₂, and in 29 crystals whose d ln m/d ln V was 1 or more, another meta-GGA found no magnetic order in half, and typically differed by a factor of two in the rest."}, "notes": ["The remaining notes are on the crystal's structure and ground state.", "r²SCAN puts the magnetic metals Cr, Fe and Co too low in energy beside many of their compounds, so one that has been made can seem unstable, most of all where that element is among its competing phases.", "r²SCAN can give a metal moments that are too large, or that the real one lacks, and can choose the wrong order."], "structure": {"cell": {"a": 2.806, "c": 12.143}, "sites": [["Fe", "1a", 0, 0, 0], ["Co", "1b", 0, 0, 0.5], ["Co", "2g", 0, 0, 0.2577], ["Ga", "2h", 0.5, 0.5, 0.1349], ["Ga", "2h", 0.5, 0.5, 0.3783]], "relaxed_in": "r²SCAN", "starting_structure": "a calculated one from the Alexandria database"}, "values": {"log_moment_slope_with_log_volume": 2.43, "hydrostatic_bulk_modulus_GPa": 158}, "ground_state": {"method": "r²SCAN", "program": "dft", "energy_above_hull_meV_per_atom": 81, "magnetic_order": "ferrimagnetic", "kind_of_order_is_decided_in_this_method": false}, "notes_on_the_results": {"notes": ["With 2% less and more volume (steps of 0.02 in ln V), and the shape and atoms relaxed, in the same magnetic order, the pressure changes by +3.33 and −2.99 GPa, which is a bulk modulus of 158 GPa. Each 1% of volume changes a by 0.28% and c by 0.44%.", "The integral of the spin density's size, which is 0.65 μB per atom, changes by −4.80% when squeezed and by +4.92% when stretched, so d ln m/d ln V is 2.43. The net moment changes by −0.002 and +0.001 μB per formula unit."]}, "run_times": {"this_property": ["r²SCAN relaxation in a fixed cell, 5 runs (16 atoms, 486 k-points, spin-polarised): from 35 s (3 steps) to 49 s (2 steps) on 16 vCPUs (AMD EPYC), summing to 3.6 min."]}}